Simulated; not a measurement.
{"formula": "Ru4RhAl5", "space_group": "P4/mmm", "property": "plasma frequency and Fermi velocity", "method": {"name": "r²SCAN", "program": "The DFT code and BoltzTraP2 26.3.1", "known_error": "In our tests on 28 metals, its plasma frequencies missed the measured ones by 13% in the median and were mostly too high, most of all in the magnets Fe and FeSn, at 1.7 and 2.6 times the measured."}, "notes": ["BoltzTraP2 interpolated the bands from 952 irreducible k-points. The sums over the Fermi surface are at 300 K, without spin–orbit coupling. The plasma frequency is Drude's, unscreened. All electrons are taken to have one mean free path λ, which isn't calculated. Correlations that make electrons heavier are left out."], "structure": {"cell": {"a": 2.979, "c": 14.926}, "sites": [["Ru", "2g", 0, 0, 0.2], ["Ru", "2g", 0, 0, 0.4001], ["Rh", "1a", 0, 0, 0], ["Al", "1d", 0.5, 0.5, 0.5], ["Al", "2h", 0.5, 0.5, 0.1024], ["Al", "2h", 0.5, 0.5, 0.3]], "relaxed_in": "r²SCAN", "starting_structure": "a calculated one from the Alexandria database"}, "values": {"plasma_frequency_eV": 6.47, "rms_fermi_velocity_1e5_m_per_s": 5.7, "resistivity_times_mean_free_path_1e-16_ohm_m2": 7.9, "lowest_plasma_frequency_eV": 5.52, "highest_plasma_frequency_eV": 6.9, "resistivity_times_mean_free_path_along_best_axis_1e-16_ohm_m2": 6.69, "resistivity_times_mean_free_path_along_worst_axis_1e-16_ohm_m2": 12.4}, "ground_state": {"method": "r²SCAN", "program": "dft", "energy_above_hull_meV_per_atom": 7, "magnetic_order": "none"}, "notes_on_the_results": {"notes": ["The plasma frequency is 6.90 eV in the ab plane and 5.52 along c, with a root mean square of 6.47. On their own k-mesh, these sums have 0.65 states per eV and atom at the Fermi level.", "The resistivity times λ is 6.69 × 10⁻¹⁶ Ω m² in the ab plane and 12.4 along c, with a harmonic mean of 7.90."]}, "run_times": {"this_property": ["r²SCAN single point with band energies (10 atoms, 507 k-points, bands at 70 k-points): 16 s on 4 vCPUs (AMD EPYC).", "r²SCAN single point with band energies, 6 runs (10 atoms, 507 k-points): from 7 s (bands at 320 k-points) to 14 s (bands at 952 k-points) on 16 vCPUs (AMD EPYC), summing to 64 s.", "BoltzTraP2, band interpolation and Boltzmann transport, 4 runs (10 atoms, 11 bands): from 14 s (387 irreducible k-points) to 23 s (952 irreducible k-points) on 4 vCPUs (AMD EPYC), summing to 73 s.", "Together these used 23 vCPU-minutes."]}}